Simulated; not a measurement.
{"formula": "Ag2Zn9Ga", "space_group": "P4/mmm", "property": "electric field gradients and quadrupole couplings", "method": {"name": "r²SCAN", "program": "dft", "known_error": "In our tests on 74 crystals, 83 quadrupole couplings of various elements lay typically 10% from the measured ones, and within 25% four times in five, though small ones can be far off."}, "notes": ["The gradients are for atoms at rest. Vzz is the tensor's principal value of largest size. A coupling is the size of eQVzz/h, for the isotope's tabulated quadrupole moment Q (Stone, IAEA, INDC(NDS)-0833, 2021). A site's number counts its element's sites in the structure's order."], "caution": "Some of these results are doubtful; see the notes after them.", "structure": {"cell": {"a": 3.874, "c": 11.949}, "sites": [["Ag", "2g", 0, 0, 0.3313], ["Zn", "1c", 0.5, 0.5, 0], ["Zn", "2e", 0, 0.5, 0.5], ["Zn", "2h", 0.5, 0.5, 0.3367], ["Zn", "4i", 0, 0.5, 0.1653], ["Ga", "1a", 0, 0, 0]], "relaxed_in": "r²SCAN", "starting_structure": "a calculated one from the Alexandria database"}, "values": {"sites": {"Ag": {"Vzz_1e21_V_per_m2": -1.24, "asymmetry": 0.0}, "Zn1": {"Vzz_1e21_V_per_m2": null}, "Zn2": {"Vzz_1e21_V_per_m2": -0.45, "asymmetry": 0.52, "isotope": "67Zn", "quadrupole_coupling_size_MHz": 1.32, "highest_NQR_line_MHz": 0.378}, "Zn3": {"Vzz_1e21_V_per_m2": 0.49, "asymmetry": 0.0, "isotope": "67Zn", "quadrupole_coupling_size_MHz": 1.46, "highest_NQR_line_MHz": 0.437}, "Zn4": {"Vzz_1e21_V_per_m2": 0.47, "asymmetry": 0.07, "isotope": "67Zn", "quadrupole_coupling_size_MHz": 1.4, "highest_NQR_line_MHz": 0.418}, "Ga": {"Vzz_1e21_V_per_m2": 1.45, "asymmetry": 0.0, "Vzz_axis": "along c", "isotope": "69Ga", "quadrupole_coupling_size_MHz": 5.99, "highest_NQR_line_MHz": 3.0}}}, "ground_state": {"method": "r²SCAN", "program": "dft", "energy_above_hull_meV_per_atom": 64, "magnetic_order": "none"}, "notes_on_the_results": {"notes": ["In 10²¹ V/m², Vzz comes out as −0.36 (asymmetry 0.00) at Zn1. That isn't given as a value, since it changes much with the k-points.", "At Ga, a coarser mesh of k-points changes the gradient by 16%.", "By Löwdin's projections, Ga's p orbital along the axis of Vzz holds 1.14 electrons, and the two across it 1.12 each on average. These counts move charge from anions to cations, so they compare only between sites with like neighbours, and to about 0.03 electron. In our tests an imbalance of under 0.2 electron followed the gradient poorly.", "At Ag, Zn2, Zn3 and Zn4, a coarser mesh of k-points may change the gradient by up to a quarter, or by 0.04 × 10²¹ V/m² where it is small."]}, "run_times": {"this_property": ["r²SCAN single point with electric field gradients (12 atoms, 1,152 k-points): 17 s on 16 vCPUs (Intel Xeon).", "r²SCAN single point with electric field gradients (12 atoms, 486 k-points): 34 s on 4 vCPUs (Intel Xeon).", "r²SCAN single point (12 atoms, 486 k-points): 47 s on 4 vCPUs (Intel Xeon).", "Together these used 9.9 vCPU-minutes."]}}